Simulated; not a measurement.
{"formula": "V(PO4)F", "space_group": "C2/c", "property": "magnetic ordering temperature, exchange couplings and magnons", "method": {"name": "r²SCAN+U (U = 1 eV on V) fit to collinear orders' energies, with a classical Monte Carlo", "program": "The DFT code and UppASD 6.0.2", "known_error": "On oxides and fluorides with a U it was mostly too low, and came within a quarter of the measured ordering temperature for 7 of 9 in our first test but only 1 of 11 in a second, where it gave 0.1 to 2 times the measured one, and it was far too high for a ferromagnetic iodide."}, "notes": ["These values belong to the calculated collinear order, which may well not be the real one, and another order would have others.", "The couplings are from the energies of collinear orders, with the relaxed crystal held. 20 runs were made, in cells of up to 28 atoms. The k-meshes have 30 to 75 points.", "The Curie–Weiss temperature is much rougher than an ordering temperature, and can have the wrong sign where couplings compete.", "A coupling's neighbours are the number of such pairs that an atom of its first site has, on average.", "With the same couplings, quantum spins S would have mean-field and Curie–Weiss temperatures (S + 1)/S times as large as these classical ones.", "With a U the couplings and magnons may still be too strong. Classical spins order too low, which can hide that in the temperature.", "The remaining notes are on the crystal's structure and ground state.", "r²SCAN+U can choose the wrong magnetic order, or give one to a crystal that really has none.", "A U can give moments to a compound with one d electron that really has none, as it does the metal SrVO₃, and VO₂, whose ions really pair."], "caution": "The crystal's structure or ground state is in some doubt; see the notes after the results.", "values": {"curie_temperature_K": 7.7, "mean_field_temperature_K": 13, "curie_weiss_temperature_K": 13, "model_keeps_the_order": true, "magnon_bandwidth_meV": 12, "spin_wave_stiffness_meV_Å2": 15, "exchange_stiffness_pJ_per_m": 0.08, "mean_spins_with_what_they_induce_μB": {"V": 1.0}, "chief_couplings": [{"pair": "V–V", "distance_Å": 3.69, "neighbours": 2, "J_meV": 1.23}, {"pair": "V–V", "distance_Å": 5.06, "neighbours": 8, "J_meV": 0.09}, {"pair": "V–V", "distance_Å": 6.14, "neighbours": 2, "J_meV": 0.0}, {"pair": "V–V", "distance_Å": 7.15, "neighbours": 2, "J_meV": 0.0}, {"pair": "V–V", "distance_Å": 7.26, "neighbours": 4, "J_meV": 0.02}, {"pair": "V–V", "distance_Å": 7.37, "neighbours": 2, "J_meV": 0.07}]}, "structure": {"cell": {"a": 7.174, "b": 7.161, "c": 7.151, "beta": 118.05}, "sites": [["V", "4c", 0.25, 0.25, 0], ["P", "4e", 0, 0.1224, 0.25], ["O", "8f", 0.1044, 0.2524, 0.1537], ["O", "8f", 0.1706, 0.0068, 0.426], ["F", "4e", 0, 0.6663, 0.25]], "relaxed_in": "r²SCAN+U (U = 1 eV on V)", "starting_structure": "a calculated one from the Materials Project"}, "ground_state": {"method": "r²SCAN+U", "program": "dft", "energy_above_hull_meV_per_atom": 0, "magnetic_order": "ferromagnetic", "kind_of_order_is_decided_in_this_method": false}, "notes_on_the_results": {"notes": ["They are fitted to E = −Σ J e·e over pairs of unit vectors, so a positive J favours parallel spins. There are 10 couplings, out to 7.4 Å, which take in those of longer bonds. Of the couplings, 1 is too small to tell from none, and taken as none. The fit has no separate term for 2 bonds within that reach. The fit misses the energies by 0.00 meV per spin, where those energies span 2.9 meV per spin.", "All of one atom's couplings add up to: V +3.41 meV.", "In the model this order is stable against every small turn, so no spiral, canting or other order lies lower.", "The magnons are from linear spin-wave theory without anisotropy. Their stiffness is the geometric mean of three principal values that run from 7.7 to 46 meV Å².", "The remaining notes are on the crystal's structure and ground state.", "The magnetic order is undecided, since the lowest states are too close to rank with confidence.", "The gap depends on the order: in r²SCAN+U and on the same k-points, another state, with opposed spins and no net moment, has a gap that is 0.11 eV wider."]}, "run_times": {"this_property": ["r²SCAN+U single point, 19 runs (spin-polarised): from 12 s (14 atoms, 75 k-points) to 63 s (28 atoms, 30 k-points) on 16 vCPUs, summing to 8.7 min.", "r²SCAN+U single point (14 atoms, 75 k-points, spin-polarised): 13 s on 4 vCPUs (AMD EPYC).", "UppASD, classical Heisenberg Monte Carlo temperature scan with the model's ground state and spin waves (2 spins and 20 couplings per cell, supercells of some thousands of spins): 25 s on 16 vCPUs (AMD EPYC).", "Together these used 2.4 vCPU-hours."]}}